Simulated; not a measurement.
{"formula": "MnCo3Zn2", "space_group": "Cmmm", "property": "Bader charges", "method": {"name": "r²SCAN, with Bader's analysis of the density", "program": "our DFT code", "known_error": "In our tests on over 100 crystals, our DFT code's and VASP's mean charges of an element differed by 0.01 e in the median, and by about 0.3 e at most, in perchlorates, where our DFT code's match a calculation with all the electrons."}, "notes": ["Sites are numbered by element in the order of the structure's list, and are given only where an element's atoms differ by 0.05 e or more.", "A Bader charge is not an oxidation state: in a salt it's usually smaller, and in an alloy it also counts how the atoms share the space.", "Our own script averages the atoms' charges, and gives any maximum of the density on a bond between two like atoms of a non-metal or metalloid to those atoms.", "Electrons between the atoms, as in an electride, count as an atom's unless the density has a maximum there.", "The remaining notes are on the crystal's structure and ground state.", "r²SCAN puts the magnetic metals Cr, Fe and Co too low in energy beside many of their compounds, so one that has been made can seem unstable, most of all where that element is among its competing phases.", "r²SCAN can give a metal moments that are too large, or that the real one lacks, and can choose the wrong order."], "structure": {"cell": {"a": 4.141, "b": 12.408, "c": 5.54}, "sites": [["Mn", "4i", 0, 0.1651, 0], ["Co", "4k", 0, 0, 0.2589], ["Co", "8n", 0, 0.3325, 0.2482], ["Zn", "2b", 0.5, 0, 0], ["Zn", "2c", 0.5, 0, 0.5], ["Zn", "4j", 0, 0.1678, 0.5]], "relaxed_in": "r²SCAN", "starting_structure": "a calculated one from the Alexandria database"}, "values": {"mean_charges_e": {"Mn": 0.47, "Co": -0.2, "Zn": 0.06}, "charges_of_unlike_sites_e": {"Zn1": 0.03, "Zn2": 0.06, "Zn3": 0.08}, "mean_basin_volumes_Å3": {"Mn": 10.9, "Co": 12.3, "Zn": 11.6}}, "ground_state": {"method": "r²SCAN", "program": "our DFT code", "energy_above_hull_meV_per_atom": 139, "magnetic_order": "ferromagnetic"}, "run_times": {"this_property": ["Our DFT code, r²SCAN single point with Bader charges (12 atoms, 576 k-points, spin-polarised): 88 s on 16 vCPUs (Intel Xeon)."]}}